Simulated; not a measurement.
{"formula": "HoAu2In", "space_group": "Fm-3m", "property": "optical response and colour of a metal", "method": {"name": "r²SCAN", "program": "our DFT code", "known_error": "In our tests on 21 metals, its reflectance near 633 nm missed the measured one by 4 percentage points in the median, but by 19 to 28 in copper, TiN and AuAl₂, and in an earlier test by 38 in VN."}, "notes": ["The spectrum is that of independent particles, without local fields or spin–orbit coupling. The free electrons' damping isn't calculated, but taken as 0.1 eV. The transitions between bands are smeared by 0.1 eV, and their lifetimes, which would smooth peaks and dips, are left out.", "A reflectance is a flat surface's at normal incidence, and the colour is that of its mirror reflection in daylight. They and ε are means over polarisations. The film is free-standing and has that mean ε, and the sunlight is AM1.5G. The sphere is far smaller than the wavelength, and a value for a range is a mean over photon energy.", "r²SCAN puts the filled d bands of Au too high, so any transitions from them begin too low, in a true metal by some tenths of an eV. The 4f electrons of Ho are held in the core, so every transition from or to them is missing.", "The lowest plasmon is taken as the first energy at which ε₁ rises through zero with an ε₂ under 2, or under 5 if that zero is sharp. The strongest peak of energy loss can lie far higher. Over 8 eV ε₁ often grazes zero, so the plasmon can be many eV wide, and another zero could have counted. Its energy hasn't been tested against measurement.", "The remaining notes are on the crystal's structure and ground state.", "Ho is calculated as trivalent, with its 4f electrons held in the core, so their moment and levels are left out. Its PAW file is pslibrary's, regenerated with an added f projector that was set by agreement with VASP.", "The ground state's values with spin–orbit coupling are our DFT code's without it, plus the changes that VASP finds in r²SCAN, since our DFT code can't add it with our PAW files that hold 4f electrons in the core."], "values": {"unscreened_plasma_energy_of_free_electrons_eV": 6.53, "lowest_plasmon_eV": 12.44, "interband_onset_eV": null, "reflectance_percent": {"450 nm": 54, "550 nm": 77, "633 nm": 81, "650 nm": 82}, "permittivity_at_633_nm": {"ε1": -19, "ε2": 11}, "interband_ε2": {"0.5 eV": 17, "0.75 eV": 48, "1 eV": 46, "1.25 eV": 38, "1.5 eV": 34, "2 eV": 10, "3 eV": 5.6, "5 eV": 6.7}, "plasmonic_quality_−ε1/ε2_at_633_nm": 1.7, "colour_CIELAB": {"L*": 90, "a*": -4, "b*": 17, "C*": 18}, "sunlight_absorbed_by_an_opaque_piece_percent": 27, "daylight_through_a_10_nm_film_percent": 36, "absorption_of_a_small_sphere_in_water_um2_per_um3": {"400 to 700 nm": 29, "700 to 1350 nm": 2.8}, "mean_interband_ε2_from_800_to_2500_nm": 40}, "structure": {"cell": {"a": 6.913}, "sites": [["Ho", "4a", 0, 0, 0], ["Au", "8c", 0.25, 0.25, 0.25], ["In", "4b", 0.5, 0.5, 0.5]], "relaxed_in": "r²SCAN", "starting_structure": "a measured one from the Crystallography Open Database"}, "ground_state": {"method": "r²SCAN", "program": "our DFT code", "energy_above_hull_meV_per_atom": 0, "magnetic_order_without_4f_moments": "none"}, "notes_on_the_results": {"notes": ["The mean ε₁ first rises through zero at 3.41 eV, but with an ε₂ of 6.1 that is too damped to count as a plasmon. The lowest zero that is sharp, or has little loss, is the plasmon at 12.44 eV.", "Up to 8 eV, the mean ε₂ of the transitions between bands has local peaks of 49 at 0.9 eV and 11 at 4.4 eV. It is already over 1 at 0.3 eV, the lowest energy that is looked at, so no onset is given. A clear window, in which it stays under 1 just above the plasmon, is looked for only where the plasmon lies under 5 eV.", "Between 0.5 and 5 eV, a small sphere of it in water absorbs with its most prominent peak at 2.81 eV, where its cross-section for each volume is 54 μm² per μm³ and ε is −3.6 + 5.5i. By 5 eV that cross-section has risen further, to 76. The sphere's plasmon needs ε₁ near −3.5 and a small ε₂."]}, "run_times": {"this_property": ["Our DFT code, r²SCAN single point with independent-particle optics (4 atoms, 9×9×9 k-mesh, 30 empty bands): 94 s on 4 vCPUs (AMD EPYC)."]}}